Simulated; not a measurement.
{"formula": "BaAg2In6", "space_group": "P4/mmm", "property": "relaxed structure and formation energy", "method": {"name": "r²SCAN", "program": "dft", "known_error": "On alloys and other crystals with few anions or none in our tests, it missed measured formation enthalpies by 0.05 eV per atom and volumes by 1.5% on average. Its competing phases and elements may have used any of our builds. Put on one zero, their energies agreed within 0.13 meV per atom in nine of ten, but about one magnetic run in fifty ended in another state."}, "notes": ["A learned potential took the relaxation's first steps, and DFT finished it. No distortion of lower symmetry was looked for, except any that an order of spins or orbitals brings, so the crystal may be unstable against one.", "The hull is built from a list of measured and predicted phases of these elements, in the same method. Most of those were relaxed by a learned potential and then loosely by DFT, which in a few left the potential's cell as it was.", "In our tests the cohesive energies of 22 transition metals missed by 0.4 eV per atom on average, and a compound carries its elements' errors in proportion.", "The states at the Fermi level are averaged over about 0.1 eV.", "A label such as In1 counts that element's sites, in the structure's order.", "The formation energy is relative to bcc Ba, fcc Ag and tetragonal In.", "Our list of phases has no other structure of this formula, so none was compared."], "values": {"formation_energy_eV_per_atom": -0.201, "energy_above_hull_meV_per_atom": 116, "cohesive_energy_eV_per_atom": 2.66, "band_gap_eV": 0.0, "states_at_fermi_level_per_eV_per_atom": 0.33, "unenhanced_sommerfeld_coefficient_mJ_per_K2_per_mol_of_atoms": 0.78, "density_g_per_cm3": 7.23, "volume_Å3_per_atom": 26.59, "magnetic_order": "none", "dimensions_of_bonding": 3, "is_polar": false, "nearest_neighbours_Å": {"Ag–Ag": 2.73, "Ag–In": 2.89, "In–In": 3.17, "Ba–In": 3.69}, "neighbours": {"Ba": "8 In at 3.69 Å and 8 Ag at 3.93 Å", "Ag": "1 Ag at 2.73 Å, 5 In (4 at 2.89 and 1 at 3.05 Å) and 4 Ba at 3.93 Å", "In1": "12 In (8 at 3.17 and 4 at 3.68 Å) [distorted cuboctahedron]", "In2": "2 Ag at 3.05 Å and 12 In (8 at 3.17 and 4 at 3.68 Å)", "In3": "2 Ag at 2.89 Å, 4 In at 3.17 Å and 2 Ba at 3.69 Å [5 more In at 3.60 to 3.68 Å]"}, "lowest_mixture_of_other_formulas": [{"formula": "BaAgIn6", "space_group": "P4/mmm", "share_of_atoms": 0.711, "formation_energy_eV_per_atom": -0.352, "structure_is_from": "Alexandria"}, {"formula": "Ag3In", "space_group": "Pmmn", "share_of_atoms": 0.178, "formation_energy_eV_per_atom": -0.054, "structure_is_by_analogy": true}, {"formula": "BaIn4", "space_group": "I4/mmm", "share_of_atoms": 0.111, "formation_energy_eV_per_atom": -0.513, "structure_is_from": "the Materials Project"}], "energy_above_that_mixture_meV_per_atom": 116}, "structure": {"cell": {"a": 5.206, "c": 8.831}, "sites": [["Ba", "1a", 0, 0, 0], ["Ag", "2h", 0.5, 0.5, 0.1548], ["In", "1b", 0, 0, 0.5], ["In", "1d", 0.5, 0.5, 0.5], ["In", "4i", 0, 0.5, 0.296]], "relaxed_in": "r²SCAN", "before_relaxation": {"source": "a calculated one from the Alexandria database", "space_group": "P4/mmm", "cell": {"a": 5.286, "c": 8.85}, "sites": [["Ba", "1a", 0, 0, 0], ["Ag", "2h", 0.5, 0.5, 0.1551], ["In", "1b", 0, 0, 0.5], ["In", "1d", 0.5, 0.5, 0.5], ["In", "4i", 0, 0.5, 0.2955]]}}, "notes_on_the_results": {"notes": ["No moments survive from a start with parallel spins."]}, "run_times": {"relaxation_and_ground_state": ["The learned potential PET-MAD, first guess at the structure, which DFT may not use (9 atoms): 14 s on 4 vCPUs (AMD EPYC).", "r²SCAN single point, 4 runs (9 atoms): from 8 s (128 k-points, light settings) to 16 s (128 k-points, spin-polarised, light settings) on 4 vCPUs (AMD EPYC), summing to 49 s.", "r²SCAN relaxation (9 atoms, 150 k-points, 5 steps): 20 s on 4 vCPUs (AMD EPYC).", "r²SCAN relaxation (9 atoms, 384 k-points, 6 steps): 13 s on 16 vCPUs (AMD EPYC).", "r²SCAN single point with band energies (9 atoms, 192 k-points, bands at 108 k-points): 12 s on 16 vCPUs (AMD EPYC).", "Together these used 12 vCPU-minutes."]}}